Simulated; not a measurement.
{"formula": "Ti2IrAu2", "space_group": "Cmmm", "property": "magnetic ground state among collinear orders", "method": {"name": "r²SCAN", "program": "dft", "known_error": "On metals with no moment on V to Ni or in an f shell in our tests, it told rightly whether a magnet has a net moment or is an antiferromagnet in 4 of 7, gave moments to 7 of 18 that have no magnetic order, and made weak magnets' moments several times too large. Its competing phases and elements may have used any of our builds. Put on one zero, their energies agreed within 0.13 meV per atom in nine of ten, but about one magnetic run in fifty ended in another state."}, "notes": ["The moments are spins alone, and a site's is that within a sphere whose radius is about 0.4 of its atom's shortest bond.", "The values with spin–orbit coupling rest on a further run, with no atom moved and the spins started along c. All the others leave it out.", "r²SCAN can give a metal moments that are too large, or that the real one lacks, and can choose the wrong order."], "caution": "Some of these results are doubtful; see the notes after them.", "values": {"magnetic_order": "antiferromagnetic", "kind_of_order_is_decided_in_this_method": true, "net_moment_μB_per_formula_unit": 0.0, "site_moments_μB": {"Ti": [0.51, -0.51]}, "with_spin_orbit": {"sizes_of_spin_moments_μB": {"Ti": 0.49}}, "without_it_on_the_same_k_points": {"sizes_of_spin_moments_μB": {"Ti": 0.52}}, "list_of_orders": [{"order": "the ground state's order (spins opposed in none of the Ti–Ti pairs at 2.88 Å, none at 2.90 Å, all at 3.52 Å and none at 6.59 Å)", "energy_meV_per_magnetic_atom": -17.5}, {"order": "spins opposed in none of the Ti–Ti pairs at 2.88 Å, none at 2.90 Å, all at 3.52 Å and all at 6.59 Å", "energy_meV_per_magnetic_atom": -13.7}, {"order": "parallel spins", "energy_meV_per_magnetic_atom": 0}, {"order": "spins opposed in none of the Ti–Ti pairs at 2.88 Å, none at 2.90 Å, none at 3.52 Å and all at 6.59 Å", "energy_meV_per_magnetic_atom": 2.0}, {"order": "spins opposed in all of the Ti–Ti pairs at 2.88 Å, none at 2.90 Å, none at 3.52 Å and all at 6.59 Å (0.3 μB on Ti)", "energy_meV_per_magnetic_atom": 10.5}]}, "structure": {"cell": {"a": 2.895, "b": 19.839, "c": 2.891}, "sites": [["Ti", "4i", 0, 0.0882, 0], ["Ir", "2c", 0.5, 0, 0.5], ["Au", "4j", 0, 0.3128, 0.5]], "relaxed_in": "r²SCAN", "starting_structure": "a calculated one from the Alexandria database"}, "ground_state": {"method": "r²SCAN", "program": "dft", "energy_above_hull_meV_per_atom": 93}, "notes_on_the_results": {"notes": ["By their coarse meshes of k-points, the list's energies can be several meV off.", "Spins are parallel out to 2.89 Å, and opposed in all of the Ti–Ti pairs at 3.50 Å and in none at 4.09 Å. The spins form (010) layers 3.5 to 6.4 Å apart, two up and two down.", "This is the lowest state found from 13 collinear starts. The list's distances and energies, per Ti, are from rougher runs with fewer k-points, on the structure relaxed from parallel spins. With the two compared states relaxed and with the full k-points, this state lies 17.9 meV per Ti below parallel spins. The list leaves out further states, from +8.5 up."]}}